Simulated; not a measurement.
{"formula": "ScMnSi2", "space_group": "Pbam", "property": "Bader charges", "method": {"name": "r²SCAN, with Bader's analysis of the density", "program": "our DFT code", "known_error": "In our tests on over 100 crystals, our DFT code's and VASP's mean charges of an element differed by 0.01 e in the median, and by about 0.3 e at most, in perchlorates, where our DFT code's match a calculation with all the electrons."}, "notes": ["Sites are numbered by element in the order of the structure's list, and are given only where an element's atoms differ by 0.05 e or more.", "A Bader charge is not an oxidation state: in a salt it's usually smaller, and in an alloy it also counts how the atoms share the space.", "Our own script averages the atoms' charges, and gives any maximum of the density on a bond between two like atoms of a non-metal or metalloid to those atoms.", "Electrons between the atoms, as in an electride, count as an atom's unless the density has a maximum there.", "The remaining notes are on the crystal's structure and ground state.", "r²SCAN can give a metal moments that are too large, or that the real one lacks, and can choose the wrong order."], "structure": {"cell": {"a": 9.161, "b": 9.865, "c": 7.885}, "sites": [["Sc", "4g", 0.1657, 0.1772, 0], ["Sc", "8i", 0.174, 0.4514, 0.2466], ["Mn", "4e", 0, 0, 0.2411], ["Mn", "8i", 0.0832, 0.7471, 0.2529], ["Si", "4g", 0.0397, 0.6186, 0], ["Si", "4g", 0.1278, 0.8892, 0], ["Si", "4h", 0.0402, 0.6165, 0.5], ["Si", "4h", 0.1023, 0.9035, 0.5], ["Si", "8i", 0.1624, 0.1785, 0.3493]], "relaxed_in": "r²SCAN", "starting_structure": "a calculated one from the Materials Project"}, "values": {"mean_charges_e": {"Sc": 1.52, "Mn": 0.05, "Si": -0.78}, "charges_of_unlike_sites_e": {"Si1": -1.2, "Si2": -1.16, "Si3": -0.66, "Si4": -0.36, "Si5": -0.66}, "mean_basin_volumes_Å3": {"Sc": 10.5, "Mn": 12.4, "Si": 18.2}}, "ground_state": {"method": "r²SCAN", "program": "our DFT code", "energy_above_hull_meV_per_atom": 7, "magnetic_order": "antiferromagnetic"}, "run_times": {"this_property": ["Our DFT code, r²SCAN single point with Bader charges (96 atoms, 80 k-points, spin-polarised): 13 min on 16 vCPUs (AMD EPYC)."]}}